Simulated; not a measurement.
{"formula": "BaMo(PO4)2", "space_group": "P-1", "property": "band gap and magnetic moments under pressure", "method": {"name": "r²SCAN+U (U = 2.7 eV on Mo), from cells of slightly less and more volume with the shape and atoms relaxed, at 0 K", "program": "dft", "known_error": "In our tests of r²SCAN on nine mostly stiff crystals without moments, the gap's dE/d ln V was on average 1.0 eV from the measured one and its dE/dP 7 meV per GPa, though a soft crystal's error per GPa can be many times that, and those tests say nothing of a magnet's slopes."}, "notes": ["The remaining notes are on the crystal's structure and ground state.", "The gap in r²SCAN+U may be too narrow, but a U on Mo or W can also open a gap in a crystal that is really a metal.", "r²SCAN+U can choose the wrong magnetic order, or give one to a crystal that really has none.", "With a U, an order of the d orbitals can distort a crystal far more than it really does."], "values": {"gap_slope_with_pressure_meV_per_GPa": 26.4, "gap_slope_with_log_volume_eV": -1.48, "least_direct_gap_slope_with_log_volume_eV": -1.59, "log_moment_slope_with_log_volume": 0.04, "hydrostatic_bulk_modulus_GPa": 56.1}, "structure": {"cell": {"a": 4.881, "b": 4.901, "c": 7.862, "alpha": 85.58, "beta": 86.2, "gamma": 65.49}, "sites": [["Ba", "1a", 0, 0, 0], ["Mo", "1b", 0, 0, 0.5], ["P", "2i", 0.3691, 0.3729, 0.2896], ["O", "2i", 0.2295, 0.2437, 0.4383], ["O", "2i", 0.2504, 0.714, 0.3097], ["O", "2i", 0.2833, 0.7744, 0.6886], ["O", "2i", 0.3079, 0.3168, 0.1127]], "relaxed_in": "r²SCAN+U (U = 2.7 eV on Mo)", "starting_structure": "a measured one from the Crystallography Open Database"}, "ground_state": {"method": "r²SCAN+U", "program": "dft", "energy_above_hull_meV_per_atom": 0, "band_gap_eV": 1.74, "magnetic_order": "antiferromagnetic"}, "notes_on_the_results": {"notes": ["With 2% less and more volume (steps of 0.02 in ln V), and the shape and atoms relaxed, in the same magnetic order, the pressure changes by +1.15 and −1.10 GPa, which is a bulk modulus of 56.1 GPa. Each 1% of volume changes a by 0.42%, b by 0.46% and c by 0.35%, and the angles too.", "The r²SCAN+U gap changes by +30 meV when squeezed and by −30 meV when stretched, so dE/d ln V is −1.48 eV and dE/dP is 26.4 meV per GPa.", "The least direct gap changes by +30 meV when squeezed and by −34 meV when stretched, so its dE/d ln V is −1.59 eV and its dE/dP is 28.4 meV per GPa.", "The integral of the spin density's size, which is 0.18 μB per atom, changes by −0.09% when squeezed and by +0.09% when stretched, so d ln m/d ln V is 0.04.", "The remaining notes are on the crystal's structure and ground state.", "The crystal's relaxation began in space group C2/m with 12 atoms in the primitive cell, and didn't keep that symmetry."]}, "run_times": {"this_property": ["r²SCAN+U relaxation in a fixed cell, 9 runs (24 atoms, 128 k-points, spin-polarised): from 43 s (2 steps) to 1.8 min (8 steps) on 16 vCPUs, summing to 12 min.", "r²SCAN+U single point with band energies, 3 runs (24 atoms, 128 k-points, spin-polarised): from 41 s to 44 s (both of those: bands at 78 k-points) on 16 vCPUs (AMD EPYC), summing to 2.1 min.", "Together these used 3.9 vCPU-hours."]}}